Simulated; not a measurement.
{"formula": "MoCr2Rh5", "space_group": "I4/mmm", "property": "orbital make-up of the electronic states", "method": {"name": "r²SCAN, with Löwdin's projections of the states", "program": "our DFT code", "known_error": "In our tests on 61 crystals, our DFT code and VASP agreed within 0.05 eV on a centre and 1 point on a share nine times in ten, but another choice of orbitals often changes a share by 10 to 60% of itself, and typically moves a centre by 0.1 eV, or by 0.3 for an early metal's d and 0.7 for a metal's p."}, "notes": ["Our DFT code projects the states on free atoms' orbitals, made orthogonal by Löwdin's method, and our own script averages over energy, so counts and shares are approximate.", "A shell's centre is the mean energy of the middle 80% of its filled states, over all its element's atoms, and its marks are the means around their 10% and 90% points. Its count includes its share of the bonds, so a formally empty shell has one too.", "Energies are from the Fermi level, and states are counted down to −12 eV, or −17 for Mo 4d and Cr 3d. A shell may have gaps between its marks, so its centre is a mean and needn't be a level. Weight in a distant band can pull a mark far out, and the centre too.", "Densities of states are of both spins, and are converged to about 5%, except beside narrow peaks and in dips. Those at the Fermi level are averaged over about 0.1 eV, so beside a steep edge they take in its tail.", "The rest of the states lies in shells that aren't named, such as most elements' outer s, or in no orbital, as between the atoms. Most metals' empty p shells aren't projected on, so their neighbours' counts and shares take in part of that weight.", "The remaining notes are on the crystal's structure and ground state.", "r²SCAN puts the magnetic metals Cr, Fe and Co too low in energy beside many of their compounds, so one that has been made can seem unstable, most of all where that element is among its competing phases.", "r²SCAN can give a metal moments that are too large, or that the real one lacks, and can choose the wrong order."], "structure": {"cell": {"a": 5.42, "c": 7.509}, "sites": [["Mo", "2a", 0, 0, 0], ["Cr", "4c", 0, 0.5, 0], ["Rh", "2b", 0, 0, 0.5], ["Rh", "8f", 0.25, 0.25, 0.25]], "relaxed_in": "r²SCAN", "starting_structure": "a calculated one from the Alexandria database"}, "values": {"filled_shells": {"Mo 4d": {"electrons_per_atom": 5.2, "centre_eV": -2.99, "lower_mark_eV": -5.3, "upper_mark_eV": -0.5}, "Cr 3d": {"electrons_per_atom": 4.9, "centre_eV": -2.29, "lower_mark_eV": -4.9, "upper_mark_eV": -0.6}, "Rh 4d": {"electrons_per_atom": 8.2, "centre_eV": -3.15, "lower_mark_eV": -5.2, "upper_mark_eV": -1.0}}, "states_at_the_fermi_level_per_eV_per_atom": 0.89, "mean_states_per_eV_per_atom_in_ranges_from_the_fermi_level": {"−1.5 to 0 eV": 1.1, "−0.3 to 0 eV": 0.86, "0 to 0.3 eV": 0.99, "0 to 1.5 eV": 0.98}, "shares_at_the_fermi_level_percent": {"Rh 4d": 50, "Cr 3d": 24, "Mo 4d": 17, "the rest": 9}, "states_at_the_fermi_level_per_eV_per_atom_of_its_element": {"Mo 4d": 1.23, "Cr 3d": 0.85, "Rh 4d": 0.71}}, "ground_state": {"method": "r²SCAN", "program": "our DFT code", "energy_above_hull_meV_per_atom": 100, "magnetic_order": "antiferromagnetic"}, "notes_on_the_results": {"notes": ["Within 1.5 eV of the Fermi level the density of states, per eV and atom and averaged over about 0.1 eV, is highest (1.52) at the lower end of that range. Within 1.5 eV of the Fermi level it is lowest (0.73) at the upper end of that range."]}, "run_times": {"this_property": ["Our DFT code, r²SCAN single point with density of states (8 atoms, 9×9×9 k-mesh, 17×17×17 k-mesh for the density of states, spin-polarised): 2.0 min on 16 vCPUs (Intel Xeon)."]}}